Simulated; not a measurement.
{"material": "amorphous Hf₅₈Ta₃₃Zr₉ oxide", "family": "optical oxide films and glasses", "design": {"base": "Hf", "second": "Ta", "second_percent": 33, "third": "Zr", "third_percent": 9, "fourth": null, "fourth_percent": 0}, "nominal_atomic_percent": {"Hf": 18.33, "O": 68.4, "Ta": 10.43, "Zr": 2.84}, "method": "One cell of this glass, which learned potentials quenched from the melt and DFT then relaxed. One cell's values scatter about the glass's. Springs kept the hot anions from pairing. So fast a quench leaves more disorder than a real glass has, and the composition may really crystallise or unmix. VASP then calculated the cells in r²SCAN+rVV10 at one k-point, without spin. A cell counts as relaxed if no force is over 0.15 eV/Å. A learned potential proposes how the ions follow a strain or a field, and directions in which it slides are pinned. That can leave one cell's modulus a fifth too high. The moduli are Voigt's averages, an upper bound. Neighbours are counted within 1.32 times the cation's usual distance to its three nearest anions, and their means are over the cations. The mean bond length averages each kind of bond's median. The formation energy is from the elements' crystals and molecules, whose runs had their own cutoff and k-meshes, with no correction. The electrons' responses are plain r²SCAN's. The spectrum is of independent electrons on a finer mesh, with the empty bands raised by HSE06's shift. Tauc's line is fitted where α is 30,000 to 200,000 per cm, and no gap is given where it ends well below the cells' lowest transitions. The index is at 633 nm, from ε∞ in a finite field, with that spectrum's dispersion.", "check_against_measurements": {"summary": "Against measurements on dense films and bulk glasses of oxides and oxynitrides, this method's mean error, and its root-mean-square error in a change, were: density 1% low and 5% (45 cases); Young's modulus 18% low and 21% (29 cases); index 1% high and 3% (34 cases); dielectric constant κ 3% low and 37% (76 cases); Tauc gap 13% low and 23% (31 cases, and 1 with no value). Over amorphous materials of all sorts, they were 1% high and 2% for 50 bond lengths, and 1% high and 13% for 53 coordination numbers. No formation energy or thermal conductivity was compared.", "properties": {"density": {"bar": "met", "least_change_taken_as_resolved": "12%"}, "Young's modulus": {"bar": "missed, with an error in a change of 21% (23% among films), against a bar of 11% and 64% for predicting no change", "least_change_taken_as_resolved": "26%"}, "refractive index": {"bar": "missed, with an error in a change of 4.1% among films, against a bar of 3.5% and 19% for predicting no change", "least_change_taken_as_resolved": "7%"}, "dielectric constant κ": {"bar": "missed, with an error in a change of 37% (45% among films), against a bar of 15% and 90% for predicting no change", "least_change_taken_as_resolved": "57%"}, "Tauc gap": {"bar": "missed, with an error in a change of 23%, against a bar of 9% and 39% for predicting no change", "least_change_taken_as_resolved": "26%"}, "mean bond length": {"bar": "missed, with an error in a change of 2.7% among films, against a bar of 2% and 22% for predicting no change", "least_change_taken_as_resolved": "4%"}, "mean coordination number": {"bar": "missed, with an error in a change of 13% (15% among films), against a bar of 10% and 69% for predicting no change", "least_change_taken_as_resolved": "17%"}}}, "atoms_in_the_cell": {"Hf": 18, "O": 67, "Ta": 10, "Zr": 3}, "density_g_per_cm3": 8.652, "youngs_modulus_gpa": 150.94, "mean_coordination": 6.29, "mean_bond_length_angstrom": 2.073, "formation_energy_ev_per_atom": -3.483, "static_dielectric_constant": 19.679, "refractive_index": 2.135, "tauc_gap_ev": 4.825, "bulk_modulus_gpa": 132.182, "shear_modulus_gpa": 57.625, "electronic_dielectric_constant": 4.402, "hse06_gap_between_levels_at_gamma_ev": 4.71, "failures": [], "structure_from_the_learned_potential": {"cubic_cell_side_angstrom": 10.744, "positions_angstrom": {"Hf": [[5.62, 7.241, 5.377], [8.407, 6.713, 1.426], [1.246, 0.341, 10.113], [0.28, 4.685, 1.138], [1.797, 8.782, 5.369], [5.27, 5.672, 1.82], [1.155, 1.312, 2.958], [6.211, 1.75, 1.102], [4.592, 9.64, 8.189], [9.336, 6.837, 6.259], [7.169, 1.812, 8.0], [2.283, 8.868, 1.785], [4.692, 3.877, 5.193], [8.135, 10.09, 10.104], [6.223, 7.455, 9.947], [8.206, 4.221, 3.608], [2.849, 6.686, 10.134], [7.241, 1.323, 4.34]], "O": [[9.567, 8.413, 7.721], [6.271, 7.757, 1.311], [7.935, 2.574, 2.053], [4.782, 5.798, 3.943], [2.716, 2.232, 2.181], [10.239, 6.437, 0.219], [5.308, 8.519, 3.827], [0.709, 6.924, 6.016], [0.009, 2.649, 1.71], [5.71, 0.876, 2.877], [5.379, 5.394, 6.407], [2.92, 10.619, 9.11], [8.321, 0.104, 8.2], [8.62, 3.416, 7.674], [3.85, 2.006, 5.044], [8.911, 2.501, 4.55], [1.009, 2.113, 4.862], [3.355, 5.833, 8.169], [7.441, 10.086, 3.362], [4.205, 8.143, 9.535], [2.141, 2.167, 10.317], [4.826, 5.913, 10.42], [7.629, 7.295, 5.439], [5.362, 0.836, 8.36], [3.975, 3.77, 9.578], [6.601, 10.381, 0.752], [7.426, 5.671, 10.725], [10.086, 8.674, 5.226], [10.249, 0.141, 3.283], [1.371, 10.66, 1.31], [10.383, 1.517, 9.831], [1.215, 6.925, 8.635], [9.348, 5.101, 2.221], [10.449, 9.618, 9.69], [1.67, 7.982, 3.463], [2.055, 10.522, 4.114], [7.598, 1.629, 10.214], [2.065, 4.876, 0.171], [3.106, 7.229, 5.591], [0.859, 10.129, 6.623], [9.389, 3.913, 10.422], [8.532, 10.606, 5.412], [3.553, 4.611, 2.27], [10.116, 1.363, 6.981], [6.444, 9.271, 9.151], [5.444, 3.686, 1.203], [6.641, 1.546, 6.146], [6.399, 3.37, 4.211], [4.492, 1.669, 0.137], [9.252, 4.982, 5.27], [7.076, 5.748, 2.76], [9.139, 0.178, 0.973], [4.004, 9.786, 1.709], [6.644, 6.102, 8.444], [6.561, 3.638, 8.965], [3.326, 10.075, 6.359], [0.761, 4.408, 7.058], [8.409, 8.071, 10.369], [3.39, 7.052, 1.63], [1.067, 5.204, 2.846], [1.524, 8.141, 0.059], [5.297, 8.376, 6.884], [9.334, 6.062, 8.285], [4.603, 3.292, 7.239], [2.736, 4.724, 5.29], [2.22, 1.855, 7.387], [9.319, 8.148, 2.475]], "Ta": [[2.491, 1.004, 5.766], [9.308, 1.969, 0.546], [2.004, 5.747, 6.761], [5.733, 9.575, 2.33], [9.202, 9.503, 3.731], [10.439, 7.714, 9.48], [9.7, 10.261, 6.847], [5.096, 4.839, 8.338], [3.429, 3.274, 0.791], [8.242, 4.745, 9.143]], "Zr": [[2.665, 6.07, 3.527], [3.668, 1.925, 8.809], [10.19, 3.105, 6.12]]}}, "structure_relaxed_by_dft": {"cubic_cell_side_angstrom": 10.692, "positions_angstrom": {"Hf": [[5.62, 7.208, 5.336], [8.366, 6.693, 1.437], [1.232, 0.322, 10.048], [0.267, 4.644, 1.13], [1.794, 8.743, 5.355], [5.253, 5.651, 1.813], [1.146, 1.297, 2.931], [6.169, 1.732, 1.087], [4.583, 9.597, 8.144], [9.304, 6.816, 6.231], [7.151, 1.816, 7.943], [2.255, 8.815, 1.774], [4.675, 3.851, 5.174], [8.104, 10.038, 10.043], [6.199, 7.418, 9.898], [8.153, 4.213, 3.611], [2.843, 6.662, 10.082], [7.21, 1.316, 4.277]], "O": [[9.504, 8.366, 7.693], [6.23, 7.713, 1.312], [7.88, 2.503, 2.082], [4.748, 5.764, 3.924], [2.728, 2.198, 2.177], [10.197, 6.39, 0.227], [5.217, 8.48, 3.808], [0.69, 6.889, 5.96], [0.004, 2.624, 1.722], [5.637, 0.861, 2.859], [5.408, 5.363, 6.37], [2.911, 10.557, 9.053], [8.256, 0.094, 8.139], [8.579, 3.425, 7.64], [3.853, 1.984, 5.013], [8.878, 2.496, 4.524], [1.008, 2.102, 4.839], [3.369, 5.821, 8.136], [7.383, 10.009, 3.329], [4.186, 8.105, 9.49], [2.109, 2.151, 10.27], [4.818, 5.874, 10.355], [7.635, 7.347, 5.35], [5.346, 0.838, 8.283], [3.943, 3.753, 9.531], [6.572, 10.328, 0.752], [7.381, 5.634, 0.012], [10.064, 8.67, 5.227], [10.172, 0.162, 3.295], [1.337, 10.597, 1.304], [10.323, 1.506, 9.772], [1.228, 6.901, 8.557], [9.284, 5.055, 2.201], [10.368, 9.588, 9.624], [1.673, 7.927, 3.46], [2.035, 10.46, 4.091], [7.559, 1.601, 10.156], [2.05, 4.855, 0.16], [3.097, 7.19, 5.606], [0.87, 10.08, 6.635], [9.342, 3.879, 10.396], [8.453, 10.542, 5.38], [3.525, 4.601, 2.246], [10.025, 1.359, 6.932], [6.419, 9.235, 9.117], [5.42, 3.669, 1.202], [6.627, 1.593, 6.089], [6.356, 3.355, 4.156], [4.469, 1.651, 0.106], [9.183, 4.973, 5.257], [7.04, 5.767, 2.796], [9.102, 0.146, 0.98], [3.958, 9.754, 1.636], [6.65, 6.078, 8.396], [6.538, 3.619, 8.961], [3.329, 10.015, 6.323], [0.751, 4.4, 7.043], [8.371, 8.016, 10.329], [3.363, 7.022, 1.585], [1.047, 5.142, 2.851], [1.481, 8.114, 0.035], [5.31, 8.318, 6.857], [9.32, 6.045, 8.266], [4.596, 3.267, 7.207], [2.732, 4.689, 5.277], [2.196, 1.855, 7.353], [9.358, 8.08, 2.473]], "Ta": [[2.482, 0.999, 5.736], [9.258, 1.944, 0.553], [1.997, 5.742, 6.749], [5.672, 9.536, 2.311], [9.142, 9.443, 3.717], [10.392, 7.668, 9.442], [9.646, 10.201, 6.808], [5.085, 4.816, 8.304], [3.399, 3.262, 0.781], [8.206, 4.728, 9.112]], "Zr": [[2.637, 6.026, 3.522], [3.652, 1.911, 8.761], [10.15, 3.099, 6.082]]}}, "run_times": ["melt and quench on the learned potential PET-MAD-S 1.6 (with VASP's single points, to correct its pressure), 6 runs (98 to 102 atoms): 7,319 to 11,178 s each on 4 vCPUs (AMD EPYC).", "r²SCAN+rVV10 relaxation in VASP, 6 runs (98 to 102 atoms): 327 to 1,118 s each on 16 vCPUs (AMD EPYC, Intel Xeon).", "r²SCAN response to a field in VASP, 4 runs (98 atoms): 1,099 to 2,452 s each on 16 vCPUs (AMD EPYC, Intel Xeon).", "r²SCAN+rVV10 force constants in VASP, 4 runs (98 atoms): 456 to 979 s each on 16 vCPUs (AMD EPYC, Intel Xeon).", "r²SCAN+rVV10 elastic constants in VASP, 6 runs (98 to 102 atoms): 777 to 2,250 s each on 16 vCPUs (AMD EPYC, Intel Xeon).", "HSE06 levels in VASP, 4 runs (98 atoms): 357 to 445 s each on 16 vCPUs (AMD EPYC).", "r²SCAN optical spectrum in VASP, 4 runs (98 atoms): 498 to 1,123 s each on 16 vCPUs (AMD EPYC, Intel Xeon)."]}